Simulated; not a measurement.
{"formula": "LiSi2N3", "space_group": "Cmc2_1", "property": "point defect", "of": {"defect": "interstitial H"}, "method": {"name": "r²SCAN supercell at one k-point, searched from several starting structures in PBEsol, corrected for its size, and set against HSE06's band edges", "program": "VASP 6.6.1, with our DFT code for the band edges and the permittivity, and pydefect 0.10.1 for the correction", "known_error": "Hydrogen's levels were 0.07 eV from measured ones on average in eight semiconductors, though in wide gaps it came out deep where a shallow state is also seen; formation energies were 0.5 eV off for Schottky and Frenkel pairs, nearly all in halides, and a like calculation of neutral oxygen vacancies was 0.8 eV off."}, "notes": ["Charges from +1 to −1 were calculated, in a supercell of 96 atoms whose images lie 10.6 Å apart. There, at one mean-value k-point, away from Γ, VASP relaxed twelve defect structures with PBEsol, and then, with r²SCAN, the best at each charge that the defect held. A relaxation stops, often at its first step in the second functional, once it is predicted to gain under 4 meV more in the first or 8 meV in the second, and that gain is counted. One that runs out of steps may have up to 50 meV left. The size correction (after Kumagai and Oba) uses a static permittivity of 7.7 to 9.5 by axis.", "Only its likeliest places were calculated, so a lower one may have been missed. Only the nearest neighbours are listed, so longer bonds may be left out. HSE06 often makes so wide a gap too narrow, by a few tenths of an eV or, in the widest, by over 2 eV, so levels may lie further from one edge or both than is given, and one just inside the true gap may be missed. The edges' error also passes into the formation energies of charged states, and of those with a shallow or localised carrier.", "The remaining notes are on the crystal's structure and ground state.", "The gap in r²SCAN is typically 20 to 30% too narrow, by our tests."], "values": {"host_band_gap_eV": 6.51, "stable_charges": [1, -1], "transition_levels": [{"charges": "+1/-1", "above_valence_band_eV": 3.85, "below_conduction_band_eV": 2.65}], "formation_energy_with_fermi_level_at_valence_band_top_eV": {"+1": -1.36, "-1": 6.34}, "formation_energy_with_fermi_level_in_mid_gap_eV": 1.89, "growth_for_these_energies": {"favours_the_defect": "most", "chemical_potentials_from_elements_at_0_K_eV": {"H": -0.71}, "in_equilibrium_with": ["H₂ gas at 1000 K and 1 bar"]}}, "structure": {"cell": {"a": 9.206, "b": 5.286, "c": 4.778}, "sites": [["Li", "4a", 0, 0.159, 0], ["Si", "8b", 0.1658, 0.3366, 0.4875], ["N", "4a", 0, 0.2255, 0.5666], ["N", "8b", 0.1981, 0.3606, 0.126]], "relaxed_in": "r²SCAN", "starting_structure": "a calculated one from the Materials Project"}, "ground_state": {"method": "r²SCAN", "program": "our DFT code", "energy_above_hull_meV_per_atom": 0, "magnetic_order": "none"}, "notes_on_the_results": {"notes": ["Aligned by the mean electrostatic potential, HSE06's valence-band top lies 0.67 eV below r²SCAN's, and its conduction-band bottom 0.09 eV above r²SCAN's, whose gap is 5.75 eV with the supercell's settings. Unless it is said below, a deep level stays put while those edges move, so its depth changes by that edge's shift.", "The level (+1/−1) takes more than one electron at once (negative U), and there the charge 0 lies 1.18 eV higher.", "At a charge of +1, it has 1 N at 1.04 Å. At a charge of −1, it has 2 Si at 1.71 Å and 1 Li at 1.79 Å.", "With the Fermi level at the valence-band top, the formation energy is 3.67 eV at a charge of 0. By these runs that charge is never stable.", "H₂ is taken as no richer than at 1000 K and 1 bar, and all else is at 0 K. With the Fermi level less than 1.36 eV above the valence-band top, or less than 0.16 eV below the conduction-band bottom, its energy is below zero, so it would form until it had pushed the Fermi level back."]}, "run_times": {"this_property": ["Our DFT code, r²SCAN single point (12 atoms, 96 k-points): 4 s on 4 vCPUs (Intel Xeon 6975P-C).", "Our DFT code, HSE06 single point with band energies (12 atoms, 48 k-points, bands at 6 k-points): 32 s on 16 vCPUs (AMD EPYC).", "Our DFT code, r²SCAN single point with band energies (12 atoms, 216 k-points, bands at 4 k-points): 13 s on 4 vCPUs (Intel Xeon).", "Our DFT code, r²SCAN DFPT Γ-point phonons, permittivity and Born charges with their ground state (12 atoms, 96 k-points, further k-points of its own for the field's response): 46 s on 4 vCPUs (Intel Xeon 6975P-C).", "pydefect, finite-size charge corrections, 12 runs: 2 to 3 s each on 4 vCPUs, summing to 25 s.", "Its runs, timed or not, include those on the perfect crystal, and any on an element, but not those behind its hull of competing phases."]}}